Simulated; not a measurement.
{"formula": "Sc2MgAg", "space_group": "P4/mmm", "property": "optical response and colour of a metal", "method": {"name": "r²SCAN", "program": "dft", "known_error": "In our tests on 21 metals, its reflectance near 633 nm missed the measured one by 4 percentage points in the median, but by 19 to 28 in copper, TiN and AuAl₂, and in an earlier test by 38 in VN."}, "notes": ["The spectrum is that of independent particles, without local fields or spin–orbit coupling. The free electrons' damping isn't calculated, but taken as 0.1 eV. The transitions between bands are smeared by 0.1 eV, and their lifetimes, which would smooth peaks and dips, are left out.", "A reflectance is a flat surface's at normal incidence, and the colour is that of its mirror reflection in daylight. They and ε are means over polarisations. The film is free-standing and has that mean ε, and the sunlight is AM1.5G. The sphere is far smaller than the wavelength, and a value for a range is a mean over photon energy.", "r²SCAN puts the filled d bands of Ag too high, so any transitions from them begin too low, in a true metal by some tenths of an eV.", "The lowest plasmon is taken as the first energy at which ε₁ rises through zero with an ε₂ under 2, or under 5 if that zero is sharp. The strongest peak of energy loss can lie far higher. Over 8 eV ε₁ often grazes zero, so the plasmon can be many eV wide, and another zero could have counted. Its energy hasn't been tested against measurement."], "structure": {"cell": {"a": 3.513, "c": 6.948}, "sites": [["Sc", "2g", 0, 0, 0.2651], ["Mg", "1c", 0.5, 0.5, 0], ["Ag", "1d", 0.5, 0.5, 0.5]], "relaxed_in": "r²SCAN", "starting_structure": "a calculated one from the Alexandria database"}, "values": {"unscreened_plasma_energy_of_free_electrons_eV": 4.06, "least_unscreened_plasma_energy_over_polarisations_eV": 3.44, "polarisation_of_plasmon_and_onset": "across c", "lowest_plasmon_eV": 11.59, "interband_onset_eV": null, "reflectance_percent": {"450 nm": 50, "550 nm": 51, "633 nm": 52, "650 nm": 53}, "permittivity_at_633_nm": {"ε1": -3.1, "ε2": 13}, "interband_ε2": {"0.5 eV": 48, "0.75 eV": 27, "1 eV": 24, "1.25 eV": 17, "1.5 eV": 17, "2 eV": 13, "3 eV": 7.1, "5 eV": 6.2}, "plasmonic_quality_−ε1/ε2_at_633_nm": 0.24, "colour_CIELAB": {"L*": 77, "a*": 0, "b*": 1, "C*": 1}, "sunlight_absorbed_by_an_opaque_piece_percent": 43, "daylight_through_a_10_nm_film_percent": 34, "width_of_hyperbolic_range_eV": 0.0, "absorption_of_a_small_sphere_in_water_um2_per_um3": {"400 to 700 nm": 26, "700 to 1350 nm": 7.8}, "mean_interband_ε2_from_800_to_2500_nm": 25}, "ground_state": {"method": "r²SCAN", "program": "dft", "energy_above_hull_meV_per_atom": 11, "magnetic_order": "none"}, "notes_on_the_results": {"notes": ["The free electrons' plasma energy is 4.06 eV (4.3 across c and 3.4 along c). The plasmon is given for light polarised across c, where the crystal conducts best. That polarisation's ε₁ first rises through zero at 3.96 eV, but with an ε₂ of 4.0 that is too damped to count as a plasmon. With such a loss a zero counts only if its width is under a fifth of its energy, and this one's width is 0.87 eV. The lowest zero that is sharp, or has little loss, is the plasmon at 11.59 eV.", "Up to 8 eV, the mean ε₂ of the transitions between bands has a local peak of 9.1 at 6.1 eV. For light polarised across c, the ε₂ of the transitions between bands is already over 1 at 0.3 eV, the lowest energy that is looked at, so no onset is given. A clear window, in which it stays under 1 just above the plasmon, is looked for only where the plasmon lies under 5 eV.", "At 633 nm, depending on the polarisation, it reflects 49% across c and 58% along c, a contrast of 9 points.", "Between 0.5 and 5 eV, a small sphere of it in water absorbs with its most prominent peak at 3.80 eV, where its cross-section for each volume is 63 μm² per μm³ and ε is −1.1 + 5.0i for the polarisation that absorbs most. The sphere's plasmon needs ε₁ near −3.5 and a small ε₂.", "From 3.81 eV to 3.96 eV, ε₁ is negative for one polarisation and positive for another, and that is the widest of several such stretches. But to count as hyperbolic it has to be larger in size than ε₂ in both, and no such range is 0.05 eV wide. Within that stretch it comes nearest at 3.89 eV, where ε is −0.57 + 4.4i across c and 0.64 + 4.3i along c."]}, "run_times": {"this_property": ["r²SCAN single point with independent-particle optics (4 atoms, 648 k-points, 324-point k-mesh for the optics, 62 bands, k·p interpolation between the k-points): 24 s on 4 vCPUs (AMD EPYC)."]}}